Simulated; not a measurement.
{"formula": "Rb2CuBr3", "space_group": "Pnma", "property": "Bader charges", "method": {"name": "r²SCAN+rVV10, with Bader's analysis of the density", "program": "our DFT code", "known_error": "In our tests on over 100 crystals, our DFT code's and VASP's mean charges of an element differed by 0.01 e in the median, and by about 0.3 e at most, in perchlorates, where our DFT code's match a calculation with all the electrons."}, "notes": ["A Bader charge is not an oxidation state: in a salt it's usually smaller, and in an alloy it also counts how the atoms share the space.", "Our own script averages the atoms' charges, and gives any maximum of the density on a bond between two like atoms of a non-metal or metalloid to those atoms.", "The remaining notes are on the crystal's structure and ground state.", "r²SCAN+rVV10 puts Cu's and Ag's filled d levels too high, so such a compound's gap is typically 1 to 2 eV too narrow, and can close."], "values": {"mean_charges_e": {"Rb": 0.84, "Cu": 0.5, "Br": -0.72}, "mean_basin_volumes_Å3": {"Rb": 27.6, "Cu": 16.2, "Br": 39.0}}, "structure": {"cell": {"a": 12.979, "b": 4.334, "c": 13.535}, "sites": [["Rb", "4c", 0.0147, 0.25, 0.1749], ["Rb", "4c", 0.1745, 0.25, 0.5249], ["Cu", "4c", 0.2563, 0.25, 0.8103], ["Br", "4c", 0.1368, 0.25, 0.9502], ["Br", "4c", 0.2748, 0.25, 0.2203], ["Br", "4c", 0.4373, 0.25, 0.8625]], "relaxed_in": "r²SCAN+rVV10", "starting_structure": "a calculated one from the Materials Project"}, "ground_state": {"method": "r²SCAN+rVV10", "program": "our DFT code", "energy_above_hull_meV_per_atom": 0, "magnetic_order": "none"}, "run_times": {"this_property": ["Our DFT code, r²SCAN+rVV10 single point with Bader charges (24 atoms, 48 k-points): 25 s on 16 vCPUs (AMD EPYC)."]}}